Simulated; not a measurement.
{"formula": "C19H16F4O", "space_group": "P-1", "property": "spin–orbit splittings at the band edges", "method": {"name": "r²SCAN with spin–orbit coupling", "program": "dft", "known_error": "In our tests on 11 semiconductors with no atom heavier than tellurium, r²SCAN's split-off energies were typically 5% under the measured ones (in Carrier and Wei, arXiv:cond-mat/0403409), while its gaps are usually too narrow, and its spin splittings have had only one test against measurement (Sakano et al., arXiv:1205.3005)."}, "notes": ["The bands, and so the gap, were made self-consistent with spin–orbit coupling, with no atom moved.", "The crystal has an inversion, which with time reversal keeps every level twofold, so no band's spins are split.", "Coordinates of k are in the reciprocal axes of the conventional cell.", "The remaining notes are on the crystal's structure and ground state.", "In a crystal of molecules, the gap in r²SCAN+rVV10 was typically 35 to 45% narrower than by G₀W₀ in our tests."], "values": {"r²SCAN_gap_without_the_coupling_eV": 2.84, "r²SCAN_gap_with_the_coupling_eV": 2.84, "valence_top_at": "zone-boundary point k = (0, 0.5, 0)", "conduction_bottom_at": "zone-boundary point k = (0.5, 0, 0)", "valence_spin_splitting_meV": 0, "valence_spin_splitting_coefficient_α_eV_Å": 0, "conduction_spin_splitting_meV": 0, "conduction_spin_splitting_coefficient_α_eV_Å": 0}, "structure": {"cell": {"a": 8.32, "b": 10.146, "c": 10.323, "alpha": 64.17, "beta": 76.81, "gamma": 86.6}, "sites": [["C", "2i", 0.0181, 0.0318, 0.1479], ["C", "2i", 0.0125, 0.0611, 0.7], ["C", "2i", 0.0683, 0.8058, 0.3549], ["C", "2i", 0.0599, 0.8364, 0.903], ["C", "2i", 0.123, 0.019, 0.6011], ["C", "2i", 0.1386, 0.6927, 0.4064], ["C", "2i", 0.1661, 0.7943, 0.8036], ["C", "2i", 0.1895, 0.462, 0.6097], ["C", "2i", 0.1975, 0.8858, 0.6529], ["C", "2i", 0.2224, 0.5626, 0.4606], ["C", "2i", 0.2578, 0.4268, 0.0339], ["C", "2i", 0.2726, 0.3335, 0.6623], ["C", "2i", 0.2793, 0.2886, 0.1681], ["C", "2i", 0.3471, 0.526, 0.3664], ["C", "2i", 0.3956, 0.2975, 0.5671], ["C", "2i", 0.4047, 0.1863, 0.1327], ["C", "2i", 0.4154, 0.0511, 0.2738], ["C", "2i", 0.4307, 0.3992, 0.4178], ["C", "2i", 0.4712, 0.063, 0.7472], ["H", "2i", 0.036, 0.7653, 0.0205], ["H", "2i", 0.1031, -0.0005, 0.0715], ["H", "2i", 0.1468, 0.0916, 0.4841], ["H", "2i", 0.1598, 0.2285, 0.2247], ["H", "2i", 0.1656, 0.4945, 0.0664], ["H", "2i", 0.2243, 0.6903, 0.8433], ["H", "2i", 0.2168, 0.4006, 0.9542], ["H", "2i", 0.2806, 0.853, 0.576], ["H", "2i", 0.2919, 0.9987, 0.3288], ["H", "2i", 0.3168, 0.3185, 0.2471], ["H", "2i", 0.3428, 0.0218, 0.7936], ["H", "2i", 0.3739, 0.4921, 0.9773], ["H", "2i", 0.3673, 0.1546, 0.0545], ["H", "2i", 0.4562, 0.0841, 0.3496], ["H", "2i", 0.4739, 0.7563, 0.9224], ["H", "2i", 0.4895, 0.8927, 0.1848], ["O", "2i", 0.4864, 0.1796, 0.5988], ["F", "2i", 0.0726, 0.4888, 0.7064], ["F", "2i", 0.2306, 0.2441, 0.8073], ["F", "2i", 0.3893, 0.6178, 0.223], ["F", "2i", 0.4481, 0.6283, 0.6762]], "relaxed_in": "r²SCAN+rVV10", "starting_structure": "a measured one from the Crystallography Open Database"}, "ground_state": {"method": "r²SCAN+rVV10", "program": "dft", "energy_above_hull_meV_per_atom": 277, "magnetic_order": "none"}, "notes_on_the_results": {"notes": ["Without the coupling, neither edge is a threefold level that lies clear of the other bands, so no split-off energy is given.", "The remaining notes are on the crystal's structure and ground state.", "Its volume ends 7% smaller than in the measured structure from which it began. The calculation leaves out thermal and zero-point expansion."]}, "run_times": {"this_property": ["r²SCAN single point, 2 runs (80 atoms): 17 s (12 k-points) and 63 s (60 k-points) on 16 vCPUs (Intel Xeon).", "r²SCAN single point with band energies, 3 runs (80 atoms, 12 k-points): from 22 s (bands at 15 k-points) to 56 s (bands at 70 k-points) on 16 vCPUs (Intel Xeon), summing to 1.8 min.", "r²SCAN+SOC single point with band energies (80 atoms, 12 k-points, with a search for the band edges over many further k-points): 90 s on 16 vCPUs (Intel Xeon).", "Together these used 74 vCPU-minutes."]}}